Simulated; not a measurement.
{"formula": "PbAuO2", "space_group": "P-1", "property": "spin–orbit splittings at the band edges", "method": {"name": "r²SCAN with spin–orbit coupling", "program": "dft", "known_error": "In our tests on 11 semiconductors with no atom heavier than tellurium, r²SCAN's split-off energies were typically 5% under the measured ones (in Carrier and Wei, arXiv:cond-mat/0403409), while its gaps are usually too narrow, and its spin splittings have had only one test against measurement (Sakano et al., arXiv:1205.3005)."}, "notes": ["The bands, and so the gap, were made self-consistent with spin–orbit coupling, with no atom moved.", "The crystal has an inversion, which with time reversal keeps every level twofold, so no band's spins are split.", "Coordinates of k are in the reciprocal axes of the conventional cell."], "caution": "Some of these results are doubtful; see the notes after them.", "structure": {"cell": {"a": 3.655, "b": 5.569, "c": 6.856, "alpha": 88.29, "beta": 83.51, "gamma": 89.28}, "sites": [["Pb", "2i", 0.3083, 0.4983, 0.2597], ["Au", "1a", 0, 0, 0], ["Au", "1b", 0, 0, 0.5], ["O", "2i", 0.1261, 0.8268, 0.747], ["O", "2i", 0.2182, 0.3136, 0.5632]], "relaxed_in": "r²SCAN", "starting_structure": "a calculated one from the Materials Project"}, "values": {"r²SCAN_gap_without_the_coupling_eV": 0.57, "r²SCAN_gap_with_the_coupling_eV": 0.56, "valence_top_at": "zone-boundary point k = (0.5, 0, 0)", "conduction_bottom_at": "near k = (−0.45, 0.42, 0.38)", "valence_spin_splitting_meV": 0, "valence_spin_splitting_coefficient_α_eV_Å": 0, "conduction_spin_splitting_meV": 0, "conduction_spin_splitting_coefficient_α_eV_Å": 0}, "ground_state": {"method": "r²SCAN", "program": "dft", "energy_above_hull_meV_per_atom": 51, "magnetic_order": "none"}, "notes_on_the_results": {"notes": ["In so narrow a gap the coupling may have inverted the bands, which this calculation doesn't check.", "Without the coupling, neither edge is a threefold level that lies clear of the other bands, so no split-off energy is given.", "The remaining notes are on the crystal's structure and ground state.", "Learned potentials relaxed some other structures of this formula and put them higher, and DFT didn't calculate them, so one may still be lower.", "In our tests on compounds of Rh, Ir, Pd, Pt or Au with oxygen or a halogen, so narrow a gap in r²SCAN was typically 45 to 65% narrower than HSE06's, which may itself be too wide."]}, "run_times": {"this_property": ["r²SCAN+SOC single point with band energies (8 atoms, 108 k-points, with a search for the band edges over many further k-points): 7 s on 16 vCPUs (AMD EPYC)."]}}